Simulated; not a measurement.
{"formula": "PbMg(CO3)2", "space_group": "R-3", "property": "effective masses", "method": {"name": "r²SCAN without spin–orbit coupling or phonons, as the bare bands' conductivity masses, averaged over each edge's carriers at 300 K", "program": "The DFT code and BoltzTraP2 26.3.1"}, "notes": ["A carrier's mass is the harmonic mean over directions.", "The distance to the next band is the least at one k-point, among the states within 0.1 eV of the edge.", "Spin–orbit coupling on its heavy atoms can change the masses markedly.", "Coordinates of k are in the reciprocal axes of the conventional cell.", "The remaining notes are on the crystal's structure and ground state.", "The gap in r²SCAN is typically 20 to 30% too narrow, by our tests.", "With spin–orbit coupling a gap in r²SCAN is usually too narrow, so it needn't be nearer the real one than the gap without."], "caution": "Some of these results are doubtful; see the notes after them.", "values": {"electron_mass_mₑ": 1.5, "electron_masses_by_direction_mₑ": {"in the ab plane": 1.2, "along c": 4.7}, "electron_density_of_states_mass_mₑ": 4.8, "effective_density_of_conduction_states_at_300_K_per_cm3": 2.7e+20, "conduction_bottom_at": "zone-boundary point k = (0, 0.5, 1)", "distance_to_the_next_conduction_band_eV": 0.77, "hole_mass_mₑ": 4.3, "hole_masses_by_direction_mₑ": {"in the ab plane": 3.3, "along c": 13}, "hole_density_of_states_mass_mₑ": 16, "effective_density_of_valence_states_at_300_K_per_cm3": 1.6e+21, "valence_top_at": "near k = (0.17, 0.16, 1.2)", "distance_to_the_next_valence_band_eV": 0.45}, "structure": {"cell": {"a": 4.94, "c": 16.513}, "sites": [["Pb", "3a", 0, 0, 0], ["Mg", "3b", 0, 0, 0.5], ["C", "6c", 0, 0, 0.239], ["O", "18f", 0.0471, 0.4448, 0.9071]], "relaxed_in": "r²SCAN", "starting_structure": "a calculated one, made by putting other elements into a structure from the Materials Project or the Crystallography Open Database and relaxing it with the learned potential PET-OMat"}, "ground_state": {"method": "r²SCAN", "program": "dft", "energy_above_hull_meV_per_atom": 0, "magnetic_order": "none"}, "notes_on_the_results": {"on_the_method": {"known_error": "We have no test on bands as narrow as its holes', whose masses depend strongly on the functional, and whose real carriers often hop as small polarons."}}, "run_times": {"this_property": ["r²SCAN single point with band energies, 2 runs (10 atoms, 81 k-points): 6 s (bands at 1 k-point) and 14 s (bands at 114 k-points) on 4 vCPUs (Intel Xeon).", "r²SCAN single point with band energies, 4 runs (10 atoms, 81 k-points): from 6 s (bands at 320 k-points) to 9 s (bands at 283 k-points) on 16 vCPUs, summing to 30 s.", "BoltzTraP2, band interpolation and Boltzmann transport (10 atoms, 2 bands, 616 irreducible k-points): 10 s on 4 vCPUs (AMD EPYC).", "Together these used 10 vCPU-minutes."]}}